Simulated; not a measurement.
{"formula": "BaSiO3", "space_group": "P2_12_12_1", "property": "point defect", "of": {"defect": "Ce on Ba's site"}, "method": {"name": "r²SCAN supercell at one k-point, searched from several starting structures in PBEsol, corrected for its size, and set against HSE06's band edges", "program": "VASP 6.6.1, with our DFT code for the band edges and the permittivity, and pydefect 0.10.1 for the correction", "known_error": "Levels of a 4f shell weren't checked against measurement, but in r²SCAN Eu's lay 1.1 and 2.9 eV nearer the valence band, in two crystals, than an empirical model of spectra puts them; formation energies were 0.5 eV off for Schottky and Frenkel pairs, nearly all in halides, and a like calculation of neutral oxygen vacancies was 0.8 eV off."}, "notes": ["Charges from +2 to 0 were calculated, in a supercell of 80 atoms whose images lie 10.8 Å apart. There, at one mean-value k-point, away from Γ, VASP relaxed 15 defect structures with PBEsol, and then, with r²SCAN, the best at each charge that the defect held. A relaxation stops, often at its first step in the second functional, once it is predicted to gain under 4 meV more in the first or 8 meV in the second, and that gain is counted. One that runs out of steps may have up to 50 meV left. The size correction (after Kumagai and Oba) uses a static permittivity of 10.3 to 16.2 by axis.", "The remaining notes are on the crystal's structure and ground state.", "A real form can lie above another if it is made at high pressure or temperature. DFT can also misrank two forms, as r²SCAN puts rutile above anatase, and hcp Co above bcc.", "The gap in r²SCAN is typically 20 to 30% too narrow, by our tests."], "caution": "Some of these results are doubtful; see the notes after them.", "values": {"stable_charges": null, "transition_levels": null, "formation_energy_with_fermi_level_at_valence_band_top_eV": null, "formation_energy_with_fermi_level_in_mid_gap_eV": null}, "structure": {"cell": {"a": 4.589, "b": 5.618, "c": 12.475}, "sites": [["Ba", "4a", 0.229, 0.1867, 0.1426], ["Si", "4a", 0.1759, 0.8004, 0.9266], ["O", "4a", 0.1771, 0.2794, 0.5434], ["O", "4a", 0.2408, 0.0762, 0.904], ["O", "4a", 0.2436, 0.6141, 0.8329]], "relaxed_in": "r²SCAN", "starting_structure": "a calculated one from the Materials Project"}, "ground_state": {"method": "r²SCAN", "program": "our DFT code", "energy_above_hull_meV_per_atom": 15, "magnetic_order": "none"}, "notes_on_the_results": {"notes": ["The band edges are HSE06's, by our DFT code, 6.4 eV apart. Aligned by the mean electrostatic potential, HSE06's valence-band top lies 0.80 eV below r²SCAN's, and its conduction-band bottom 0.27 eV above r²SCAN's, whose gap is 5.31 eV with the supercell's settings. Unless it is said below, a deep level stays put while those edges move, so its depth changes by that edge's shift.", "The defect's levels aren't settled, since at a charge of 0 a run didn't finish or didn't settle, and at a charge of +2 the whole cell rearranged. Started from the same rearrangement, the perfect supercell gains nothing that matters in PBEsol, so the rearrangement is the defect's own, and reaches too far for this cell.", "These further numbers aren't settled. A state at a charge of +2 isn't counted, since the whole cell rearranged. r²SCAN has only that state, and so no level. The formation energy in mid-gap is then 0.29 eV, under the conditions of growth that favour the defect most.", "The remaining notes are on the crystal's structure and ground state.", "The crystal lies 15 meV per atom above another structure of this formula, one from the Materials Project in space group C2/c."]}, "run_times": {"this_property": ["Our DFT code, r²SCAN single point (20 atoms, 32 k-points): 8 s on 4 vCPUs (AMD EPYC 9R45).", "Our DFT code, HSE06 single point with band energies (20 atoms, 18 k-points, bands at 7 k-points): 71 s on 16 vCPUs (AMD EPYC 9R45).", "Our DFT code, r²SCAN single point with band energies (20 atoms, 64 k-points, bands at 4 k-points): 16 s on 4 vCPUs (Intel Xeon 6975P-C).", "Our DFT code, r²SCAN DFPT Γ-point phonons, permittivity and Born charges with their ground state (20 atoms, 32 k-points, further k-points of its own for the field's response): 47 s on 16 vCPUs (AMD EPYC).", "pydefect, finite-size charge corrections, 2 runs: 2 s each on 4 vCPUs (Intel Xeon).", "Its runs, timed or not, include those on the perfect crystal, and any on an element, but not those behind its hull of competing phases."]}}